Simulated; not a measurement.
{"formula": "KCo(HCO2)3", "space_group": "P6_322", "property": "band gap", "method": {"name": "HSE06, without phonons or spin–orbit coupling", "program": "dft", "known_error": "In our tests on 44 magnetic insulators of 3d metals, HSE06 missed the measured gap, mostly an edge of absorption, by 0.7 eV on average, and was usually too wide."}, "notes": ["Excitations within a partly filled d shell can absorb light far below this gap.", "The remaining notes are on the crystal's structure and ground state.", "r²SCAN+U can choose the wrong magnetic order, or give one to a crystal that really has none."], "caution": "The crystal's structure or ground state is in some doubt; see the notes after the results.", "structure": {"cell": {"a": 7.049, "c": 8.442}, "sites": [["K", "2b", 0, 0, 0.25], ["Co", "2c", "1/3", "2/3", 0.25], ["H", "6g", 0.5946, 0, 0], ["C", "6g", 0.4389, 0, 0], ["O", "12i", 0.0993, 0.4049, 0.1105]], "relaxed_in": "r²SCAN+U (U = 2.3 eV on Co)", "starting_structure": "a measured one from the Crystallography Open Database"}, "values": {"band_gap_eV": 4.91, "gap_type": "indirect, but nearly direct", "valence_top_at": "M", "conduction_bottom_at": "A", "least_direct_gap_eV": 4.94, "least_direct_gap_at": "A", "sizes_of_the_largest_moments_within_atomic_spheres_μB": {"Co": 2.66}}, "ground_state": {"method": "r²SCAN+U", "program": "dft", "energy_above_hull_meV_per_atom": 120, "band_gap_eV": 3.85, "magnetic_order": "antiferromagnetic"}, "notes_on_the_results": {"notes": ["The remaining notes are on the crystal's structure and ground state.", "The lowest calculated mixture of competing phases rests on the fitted energy of Co, with which that metal's compounds are usually off by 0.1 eV for each of its atoms, and seldom by over 0.3. Alloys and other metal-rich compounds of Co are left out in r²SCAN+U, and one of them might lower the mixture."]}, "run_times": {"this_property": ["HSE06 single point with band energies (28 atoms, 3×3×3 k-mesh, bands at 3 k-points, spin-polarised): 74 s on 16 vCPUs (AMD EPYC)."]}}